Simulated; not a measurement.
{"formula": "Y2Cr2O7", "space_group": "I4_1/a", "property": "band gap and magnetic moments under pressure", "method": {"name": "r²SCAN+U (U = 1 eV on Cr), from cells of slightly less and more volume with the shape and atoms relaxed, at 0 K", "program": "dft", "known_error": "In our tests of r²SCAN on nine mostly stiff crystals without moments, the gap's dE/d ln V was on average 1.0 eV from the measured one and its dE/dP 7 meV per GPa, though a soft crystal's error per GPa can be many times that, and those tests say nothing of a magnet's slopes."}, "notes": ["The remaining notes are on the crystal's structure and ground state.", "r²SCAN+U can choose the wrong magnetic order, or give one to a crystal that really has none."], "caution": "Some of these results are doubtful; see the notes after them.", "values": {"gap_slope_with_pressure_meV_per_GPa": -5.1, "gap_slope_with_log_volume_eV": 1.07, "least_direct_gap_slope_with_log_volume_eV": 0.37, "log_moment_slope_with_log_volume": 0.6, "hydrostatic_bulk_modulus_GPa": 209}, "structure": {"origin_choice": 2, "cell": {"a": 7.036, "c": 9.936}, "sites": [["Y", "8c", 0, 0, 0], ["Cr", "8d", 0, 0, 0.5], ["O", "4a", 0, 0.25, 0.125], ["O", "8e", 0, 0.25, 0.422], ["O", "16f", 0.2021, 0.0471, 0.6306]], "relaxed_in": "r²SCAN+U (U = 1 eV on Cr)", "starting_structure": "a calculated one from the Materials Project"}, "ground_state": {"method": "r²SCAN+U", "program": "dft", "energy_above_hull_meV_per_atom": 38, "band_gap_eV": 0.44, "magnetic_order": "ferromagnetic"}, "notes_on_the_results": {"notes": ["With 2% less and more volume (steps of 0.02 in ln V), and the shape and atoms relaxed, in the same magnetic order, the pressure changes by +4.36 and −4.00 GPa, which is a bulk modulus of 209 GPa. Each 1% of volume changes a by 0.33% and c by 0.34%.", "The r²SCAN+U gap changes by −23 meV when squeezed and by +20 meV when stretched, so dE/d ln V is 1.07 eV and dE/dP is −5.1 meV per GPa.", "The least direct gap changes by −8 meV when squeezed and by +6 meV when stretched, so its dE/d ln V is 0.37 eV and its dE/dP is −1.8 meV per GPa.", "The integral of the spin density's size, which is 0.43 μB per atom, changes by −1.14% when squeezed and by +1.24% when stretched, so d ln m/d ln V is 0.60. The net moment doesn't change.", "A slope of under 1 eV in the volume is within the method's error, so even its sign is unsure.", "The remaining notes are on the crystal's structure and ground state.", "The crystal's relaxation began in space group P-1 with 22 atoms in the primitive cell, and ended within 0.03 Å of the higher symmetry of space group I4_1/a.", "Learned potentials relaxed some other structures of this formula and put them higher, and DFT didn't calculate them, so one may still be lower.", "In our tests on oxides of tetravalent or pentavalent Cr, so narrow a gap in r²SCAN with a U was typically a quarter of HSE06's. So it may be several times too narrow, though the only one that we could set against measurement was too wide."]}, "run_times": {"this_property": ["r²SCAN+U relaxation in a fixed cell, 9 runs (22 atoms, 210 k-points, spin-polarised): from 50 s (1 step) to 2.4 min (5 steps) on 16 vCPUs (AMD EPYC), summing to 17 min.", "r²SCAN+U single point with band energies, 3 runs (22 atoms, 210 k-points, spin-polarised): from 41 s (bands at 39 k-points) to 49 s (bands at 115 k-points) on 16 vCPUs (AMD EPYC), summing to 2.2 min.", "Together these used 5.2 vCPU-hours."]}}